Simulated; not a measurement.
{"formula": "Li2MnSnS4", "space_group": "Pna2_1", "property": "altermagnetism and spin splitting", "method": {"name": "r²SCAN", "program": "dft", "known_error": "Its classing of a given order agreed with a second analysis for all 137 antiferromagnets in our tests, and r²SCAN overstated the largest splitting by 40% in the one metal that we set against photoemission (Yang et al., arXiv:2405.12575)."}, "notes": ["The remaining notes are on the crystal's structure and ground state.", "r²SCAN can choose the wrong magnetic order, or give one to a crystal that really has none."], "caution": "Some of these results are doubtful; see the notes after them.", "structure": {"cell": {"a": 13.689, "b": 8.01, "c": 6.45}, "sites": [["Li", "4a", 0.0803, 0.2467, 0], ["Li", "4a", 0.1648, 0.9977, 0.4978], ["Mn", "4a", 0.1657, 0.4935, 0.4969], ["Sn", "4a", 0.0852, 0.7441, 0.9961], ["S", "4a", 0.0804, 0.2478, 0.6189], ["S", "4a", 0.0887, 0.7439, 0.6226], ["S", "4a", 0.1669, 0.4983, 0.1215], ["S", "4a", 0.1668, 0.9916, 0.1184]], "relaxed_in": "r²SCAN", "starting_structure": "a calculated one from the Materials Project"}, "values": {"is_altermagnet": true, "largest_spin_moment_within_a_sphere_μB": 4.2, "wave_type": "d", "mean_splitting_in_the_top_1_eV_of_filled_states_eV": 0.005, "mean_splitting_in_the_bottom_1_eV_of_empty_states_eV": 0.004, "largest_splitting_in_those_filled_states_eV": 0.043, "is_clearly_below_other_sorts_of_order": false, "best_other_order_less_best_altermagnet_meV_per_magnetic_atom": -1.3}, "ground_state": {"method": "r²SCAN", "program": "dft", "energy_above_hull_meV_per_atom": 0, "magnetic_order": "antiferromagnetic"}, "notes_on_the_results": {"notes": ["These values belong to the calculated collinear order, which may well not be the real one, and another order would have others. With no atom moved, an order that alternates from cell to cell lies 1.3 meV per Mn lower than the order that the search found.", "In the calculated order, spins are parallel out to 5.57 Å, and opposed in all of the Mn–Mn pairs at 5.64 Å and in none at 6.45 Å. The real crystal's pattern can be another.", "It is an altermagnet, of d-wave type. No translation or inversion takes one spin's atoms to the other's, but a glide reflection does. So the two spins' bands are split, with a sign that changes across two surfaces through Γ. Of the orders that were searched, the best that isn't an altermagnet lies within 0.5 meV per Mn of it, which is too close to rank. That compares the best order of each sort on the structure and k-points of the search's rougher runs, and so leaves out what each gains by relaxing. An order that alternates from cell to cell is no altermagnet. For each of the 7 distinct ways to double the cell, the one that is most like this order was also run, with no atom moved from this order's own relaxed structure. The lowest of those, which alternates across the (001) planes, lies 1.3 meV per Mn lower. The energy that is given for the best other order counts the lowest of the doubled cells too.", "The splittings leave out spin–orbit coupling, and are between each band and the same band of the other spin at its k-point. A mean splitting is over a mesh of 251 k-points that is skewed to keep off the planes where symmetry allows no splitting. The largest splitting found in the top 1 eV of the filled states is 0.043 eV, between −0.16 and −0.12 eV from the valence top, at a point near k = (0.33, 0.3, 0). Bands are paired in order of energy, which understates a splitting where they cross. Here k is in the reciprocal axes of the conventional cell.", "The remaining notes are on the crystal's structure and ground state.", "Without a U, the gap in r²SCAN of a compound with moments on an open d shell can be several times too narrow."]}, "run_times": {"this_property": ["r²SCAN single point with band energies (32 atoms, 60 k-points, bands at 125 k-points, spin-polarised): 2.4 min on 16 vCPUs (AMD EPYC).", "r²SCAN single point, 8 runs (spin-polarised): from 23 s (32 atoms, 32 k-points) to 53 s (64 atoms, 16 k-points) on 16 vCPUs (AMD EPYC), summing to 5.5 min.", "Together these used 2.1 vCPU-hours."]}}